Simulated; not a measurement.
{"series": "Ions by the loss of F from TeFX, in the gas", "what_changes": "the ligand X", "about": "These values are gathered from the members' own records, and the series may have further members that aren't given here. A pair of members is compared in the methods that have both. The methods disagree on it if two put it in opposite orders, each by more than any stated margin, and it's otherwise too close to tell if one is within that margin. Signs are counted likewise. A percentage is null where the mean size is within the margin. Agreement between methods doesn't show that they're right.", "quantities": [{"quantity": "the threshold at 0 K of dissociative attachment, with the electron on what is lost, in eV", "methods_and_checks": ["A threshold is the least energy that an electron has to bring for the parts at rest, with no barrier or resonance calculated, and a negative one means that the step gives out energy. Single points in PySCF, in a triple-zeta basis with diffuse functions (quadruple zeta for CCSD(T)), on ωB97X-D3(BJ) structures, with a shared spin–orbit shift and, unless the value is vertical, zero-point energy. A member may never have been made. Each ion has the lowest form that any start reached. Other isomers weren't searched for, and may lie lower. Thresholds of attachment aren't checked against measurements."], "members": [{"member": "e⁻ + TeHF → TeH + F⁻ (X = H)", "ωB97M-V": 0.02, "PBE0-D3(BJ)": 0.06, "r²SCAN-D4": 0.07, "B2GP-PLYP-D3(BJ)": -0.04, "CCSD(T)": 0.07}, {"member": "e⁻ + TeEtF → TeEt + F⁻ (X = Et)", "ωB97M-V": 0.22, "PBE0-D3(BJ)": 0.25, "r²SCAN-D4": 0.27, "B2GP-PLYP-D3(BJ)": 0.16, "CCSD(T)": 0.26}, {"member": "e⁻ + Te(iPr)F → Te(iPr) + F⁻ (X = iPr, isopropyl)", "note": "Te(iPr) keeps 1 imaginary mode, of up to 65i cm⁻¹, which pushing the atoms that way didn't remove.", "ωB97M-V": 0.24, "PBE0-D3(BJ)": 0.26, "r²SCAN-D4": 0.28, "B2GP-PLYP-D3(BJ)": 0.17, "CCSD(T)": 0.27}, {"member": "e⁻ + Te(tBu)F → Te(tBu) + F⁻ (X = tBu, tert-butyl)", "ωB97M-V": 0.28, "PBE0-D3(BJ)": 0.3, "r²SCAN-D4": 0.33, "B2GP-PLYP-D3(BJ)": 0.21, "CCSD(T)": 0.3}, {"member": "e⁻ + Te(SiMe3)F → Te(SiMe3) + F⁻ (X = SiMe3, trimethylsilyl)", "ωB97M-V": 0.07, "PBE0-D3(BJ)": 0.1, "r²SCAN-D4": 0.11, "B2GP-PLYP-D3(BJ)": 0.01, "CCSD(T)": 0.1}, {"member": "e⁻ + TeF2 → TeF + F⁻ (X = F)", "ωB97M-V": 0.28, "PBE0-D3(BJ)": 0.32, "r²SCAN-D4": 0.37, "B2GP-PLYP-D3(BJ)": 0.23, "CCSD(T)": 0.36}], "agreement": {"margin": 0.05, "all methods": {"on_each_member's_sign": {"agree": 4, "disagree": 0, "too_close_to_tell": 2}, "on_each_pair's_order": {"agree": 9, "disagree": 0, "too_close_to_tell": 6}}, "PBE0-D3(BJ) against ωB97M-V": {"on_each_member's_sign": {"agree": 5, "disagree": 0, "too_close_to_tell": 1}, "on_each_pair's_order": {"agree": 9, "disagree": 0, "too_close_to_tell": 6}, "mean_difference": 0.03, "mean_absolute_difference_as_percent_of_the_mean_size": 16.2, "mean_absolute_difference_in_changes_between_members_as_percent_of_their_mean_size": 8.2}, "r²SCAN-D4 against ωB97M-V": {"on_each_member's_sign": {"agree": 5, "disagree": 0, "too_close_to_tell": 1}, "on_each_pair's_order": {"agree": 10, "disagree": 0, "too_close_to_tell": 5}, "mean_difference": 0.0533, "mean_absolute_difference_as_percent_of_the_mean_size": 28.8, "mean_absolute_difference_in_changes_between_members_as_percent_of_their_mean_size": 14.4}, "B2GP-PLYP-D3(BJ) against ωB97M-V": {"on_each_member's_sign": {"agree": 4, "disagree": 0, "too_close_to_tell": 2}, "on_each_pair's_order": {"agree": 9, "disagree": 0, "too_close_to_tell": 6}, "mean_difference": -0.0617, "mean_absolute_difference_as_percent_of_the_mean_size": 33.3, "mean_absolute_difference_in_changes_between_members_as_percent_of_their_mean_size": 6.7}, "CCSD(T) against ωB97M-V": {"on_each_member's_sign": {"agree": 5, "disagree": 0, "too_close_to_tell": 1}, "on_each_pair's_order": {"agree": 9, "disagree": 0, "too_close_to_tell": 6}, "mean_difference": 0.0417, "mean_absolute_difference_as_percent_of_the_mean_size": 22.5, "mean_absolute_difference_in_changes_between_members_as_percent_of_their_mean_size": 19.0}}}, {"quantity": "the threshold at 0 K of dissociative ionisation, in eV", "methods_and_checks": ["A threshold is the least energy that an electron has to bring for the parts at rest, with no barrier or resonance calculated, and a negative one means that the step gives out energy. Single points in PySCF, in a triple-zeta basis with diffuse functions (quadruple zeta for CCSD(T)), on ωB97X-D3(BJ) structures, with a shared spin–orbit shift and, unless the value is vertical, zero-point energy. A member may never have been made. Each ion has the lowest form that any start reached. Other isomers weren't searched for, and may lie lower. The check that follows covers only the members that are marked as within it. On 16 measured thresholds of dissociative ionisation (of halomethanes, three hydrides and three carbonyls), ωB97M-V is off by a mean of 0.25 eV (2.1%), which passes the limit of 3% that was set beforehand, as do its trends."], "members": [{"member": "e⁻ + TeHF → TeH⁺ + F + 2 e⁻ (X = H)", "ωB97M-V": 12.42, "PBE0-D3(BJ)": 12.34, "r²SCAN-D4": 12.41, "B2GP-PLYP-D3(BJ)": 12.3, "CCSD(T)": 12.41}, {"member": "e⁻ + Te(iPr)F → Te(iPr)⁺ + F + 2 e⁻ (X = iPr, isopropyl)", "ωB97M-V": 11.68, "PBE0-D3(BJ)": 11.52, "r²SCAN-D4": 11.6, "B2GP-PLYP-D3(BJ)": 11.56, "CCSD(T)": 11.7}, {"member": "e⁻ + Te(tBu)F → Te(tBu)⁺ + F + 2 e⁻ (X = tBu, tert-butyl)", "ωB97M-V": 11.59, "PBE0-D3(BJ)": 11.41, "r²SCAN-D4": 11.49, "B2GP-PLYP-D3(BJ)": 11.46, "CCSD(T)": 11.62}, {"member": "e⁻ + Te(SiMe3)F → Te(SiMe3)⁺ + F + 2 e⁻ (X = SiMe3, trimethylsilyl)", "ωB97M-V": 11.33, "PBE0-D3(BJ)": 11.2, "r²SCAN-D4": 11.28, "B2GP-PLYP-D3(BJ)": 11.24, "CCSD(T)": 11.39}, {"member": "e⁻ + TeF2 → TeF⁺ + F + 2 e⁻ (X = F)", "ωB97M-V": 12.8, "PBE0-D3(BJ)": 12.7, "r²SCAN-D4": 12.76, "B2GP-PLYP-D3(BJ)": 12.69, "CCSD(T)": 12.82}], "agreement": {"margin": 0.05, "all methods": {"on_each_member's_sign": {"agree": 5, "disagree": 0}, "on_each_pair's_order": {"agree": 10, "disagree": 0}}, "PBE0-D3(BJ) against ωB97M-V": {"on_each_member's_sign": {"agree": 5, "disagree": 0}, "on_each_pair's_order": {"agree": 10, "disagree": 0}, "mean_difference": -0.13, "mean_absolute_difference_as_percent_of_the_mean_size": 1.1, "mean_absolute_difference_in_changes_between_members_as_percent_of_their_mean_size": 6.9}, "r²SCAN-D4 against ωB97M-V": {"on_each_member's_sign": {"agree": 5, "disagree": 0}, "on_each_pair's_order": {"agree": 10, "disagree": 0}, "mean_difference": -0.056, "mean_absolute_difference_as_percent_of_the_mean_size": 0.5, "mean_absolute_difference_in_changes_between_members_as_percent_of_their_mean_size": 5.8}, "B2GP-PLYP-D3(BJ) against ωB97M-V": {"on_each_member's_sign": {"agree": 5, "disagree": 0}, "on_each_pair's_order": {"agree": 10, "disagree": 0}, "mean_difference": -0.114, "mean_absolute_difference_as_percent_of_the_mean_size": 1.0, "mean_absolute_difference_in_changes_between_members_as_percent_of_their_mean_size": 2.4}, "CCSD(T) against ωB97M-V": {"on_each_member's_sign": {"agree": 5, "disagree": 0}, "on_each_pair's_order": {"agree": 10, "disagree": 0}, "mean_difference": 0.024, "mean_absolute_difference_as_percent_of_the_mean_size": 0.2, "mean_absolute_difference_in_changes_between_members_as_percent_of_their_mean_size": 4.0}}}, {"quantity": "the threshold at 0 K of dissociative attachment, with the electron on what remains, in eV", "methods_and_checks": ["A threshold is the least energy that an electron has to bring for the parts at rest, with no barrier or resonance calculated, and a negative one means that the step gives out energy. Single points in PySCF, in a triple-zeta basis with diffuse functions (quadruple zeta for CCSD(T)), on ωB97X-D3(BJ) structures, with a shared spin–orbit shift and, unless the value is vertical, zero-point energy. A member may never have been made. Each ion has the lowest form that any start reached. Other isomers weren't searched for, and may lie lower. Thresholds of attachment aren't checked against measurements."], "members": [{"member": "e⁻ + TeHF → TeH⁻ + F (X = H)", "ωB97M-V": 1.38, "PBE0-D3(BJ)": 1.29, "r²SCAN-D4": 1.37, "B2GP-PLYP-D3(BJ)": 1.38, "CCSD(T)": 1.41}, {"member": "e⁻ + Te(iPr)F → Te(iPr)⁻ + F (X = iPr, isopropyl)", "ωB97M-V": 1.85, "PBE0-D3(BJ)": 1.78, "r²SCAN-D4": 1.86, "B2GP-PLYP-D3(BJ)": 1.82, "CCSD(T)": 1.83}, {"member": "e⁻ + Te(tBu)F → Te(tBu)⁻ + F (X = tBu, tert-butyl)", "ωB97M-V": 1.84, "PBE0-D3(BJ)": 1.78, "r²SCAN-D4": 1.86, "B2GP-PLYP-D3(BJ)": 1.82, "CCSD(T)": 1.81}, {"member": "e⁻ + Te(SiMe3)F → Te(SiMe3)⁻ + F (X = SiMe3, trimethylsilyl)", "ωB97M-V": 1.27, "PBE0-D3(BJ)": 1.2, "r²SCAN-D4": 1.25, "B2GP-PLYP-D3(BJ)": 1.23, "CCSD(T)": 1.21}, {"member": "e⁻ + TeF2 → TeF⁻ + F (X = F)", "ωB97M-V": 1.5, "PBE0-D3(BJ)": 1.45, "r²SCAN-D4": 1.58, "B2GP-PLYP-D3(BJ)": 1.51, "CCSD(T)": 1.57}], "agreement": {"margin": 0.05, "all methods": {"on_each_member's_sign": {"agree": 5, "disagree": 0}, "on_each_pair's_order": {"agree": 9, "disagree": 0, "too_close_to_tell": 1}}, "PBE0-D3(BJ) against ωB97M-V": {"on_each_member's_sign": {"agree": 5, "disagree": 0}, "on_each_pair's_order": {"agree": 9, "disagree": 0, "too_close_to_tell": 1}, "mean_difference": -0.068, "mean_absolute_difference_as_percent_of_the_mean_size": 4.3, "mean_absolute_difference_in_changes_between_members_as_percent_of_their_mean_size": 5.6}, "r²SCAN-D4 against ωB97M-V": {"on_each_member's_sign": {"agree": 5, "disagree": 0}, "on_each_pair's_order": {"agree": 9, "disagree": 0, "too_close_to_tell": 1}, "mean_difference": 0.016, "mean_absolute_difference_as_percent_of_the_mean_size": 1.8, "mean_absolute_difference_in_changes_between_members_as_percent_of_their_mean_size": 14.2}, "B2GP-PLYP-D3(BJ) against ωB97M-V": {"on_each_member's_sign": {"agree": 5, "disagree": 0}, "on_each_pair's_order": {"agree": 9, "disagree": 0, "too_close_to_tell": 1}, "mean_difference": -0.016, "mean_absolute_difference_as_percent_of_the_mean_size": 1.3, "mean_absolute_difference_in_changes_between_members_as_percent_of_their_mean_size": 8.0}, "CCSD(T) against ωB97M-V": {"on_each_member's_sign": {"agree": 5, "disagree": 0}, "on_each_pair's_order": {"agree": 9, "disagree": 0, "too_close_to_tell": 1}, "mean_difference": -0.002, "mean_absolute_difference_as_percent_of_the_mean_size": 2.7, "mean_absolute_difference_in_changes_between_members_as_percent_of_their_mean_size": 19.8}}}]}